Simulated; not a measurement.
{"formula": "Mg6Ga5Al", "space_group": "Immm", "property": "relaxed structure and formation energy", "method": {"name": "r²SCAN", "program": "dft", "known_error": "On alloys and other crystals with few anions or none in our tests, it missed measured formation enthalpies by 0.05 eV per atom and volumes by 1.5% on average. Its competing phases and elements may have used any of our builds. Put on one zero, their energies agreed within 0.13 meV per atom in nine of ten, but about one magnetic run in fifty ended in another state."}, "notes": ["A learned potential took the relaxation's first steps, and DFT finished it. No distortion of lower symmetry was looked for, except any that an order of spins or orbitals brings, so the crystal may be unstable against one.", "The hull is built from a list of measured and predicted phases of these elements, in the same method. Most of those were relaxed by a learned potential and then loosely by DFT, which in a few left the potential's cell as it was.", "The states at the Fermi level are averaged over about 0.1 eV.", "A label such as Mg1 counts that element's sites, in the structure's order.", "The formation energy is relative to hcp Mg, α-Ga and fcc Al.", "Our list of phases has no other structure of this formula, so none was compared."], "values": {"formation_energy_eV_per_atom": -0.104, "energy_above_hull_meV_per_atom": 50, "cohesive_energy_eV_per_atom": 2.44, "band_gap_eV": 0.0, "states_at_fermi_level_per_eV_per_atom": 0.31, "unenhanced_sommerfeld_coefficient_mJ_per_K2_per_mol_of_atoms": 0.74, "density_g_per_cm3": 3.91, "volume_Å3_per_atom": 18.46, "magnetic_order": "none", "dimensions_of_bonding": 3, "is_polar": false, "nearest_neighbours_Å": {"Mg–Ga": 2.87, "Ga–Al": 2.9}, "neighbours": {"Mg1": "6 Ga (2 at 2.87, 2 at 2.92 and 2 at 2.95 Å), 4 Mg at 3.02 Å and 2 Al at 3.02 Å [cuboctahedron]", "Mg2": "7 Ga at 2.90 to 3.03 Å, 4 Mg (2 at 2.99 and 2 at 3.02 Å) and 1 Al at 3.01 Å [cuboctahedron]", "Ga1": "8 Mg (4 at 2.87 and 4 at 2.93 Å) and 4 Ga at 3.07 Å [cuboctahedron]", "Ga2": "8 Mg (4 at 2.90, 2 at 2.92 and 2 at 2.95 Å) and 4 Ga (2 at 3.05 and 2 at 3.07 Å) [cuboctahedron]", "Ga3": "2 Al at 2.90 Å, 8 Mg (2 at 2.92, 4 at 2.99 and 2 at 3.03 Å) and 2 Ga at 3.05 Å [cuboctahedron]", "Al": "4 Ga at 2.90 Å and 8 Mg (4 at 3.01 and 4 at 3.02 Å) [cuboctahedron]"}, "lowest_mixture_of_other_formulas": [{"formula": "MgGa", "space_group": "Cmcm", "share_of_atoms": 0.5, "formation_energy_eV_per_atom": -0.173, "structure_is_by_analogy": true}, {"formula": "Mg2Ga", "space_group": "P-62c", "share_of_atoms": 0.25, "formation_energy_eV_per_atom": -0.154, "structure_is_from": "the Materials Project"}, {"formula": "MgGaAl", "space_group": "Pnma", "share_of_atoms": 0.25, "formation_energy_eV_per_atom": -0.119, "structure_is_from": "Alexandria"}], "energy_above_that_mixture_meV_per_atom": 50}, "structure": {"cell": {"a": 4.23, "b": 8.174, "c": 12.817}, "sites": [["Mg", "4g", 0, 0.2365, 0], ["Mg", "8l", 0, 0.2571, 0.3324], ["Ga", "2b", 0, 0.5, 0.5], ["Ga", "4i", 0, 0, 0.1741], ["Ga", "4j", 0.5, 0, 0.3457], ["Al", "2c", 0.5, 0.5, 0]], "relaxed_in": "r²SCAN", "before_relaxation": {"source": "a calculated one from the Alexandria database", "space_group": "Immm", "cell": {"a": 4.341, "b": 8.194, "c": 12.914}, "sites": [["Mg", "4g", 0, 0.2386, 0], ["Mg", "8l", 0, 0.2557, 0.3325], ["Ga", "2b", 0, 0.5, 0.5], ["Ga", "4i", 0, 0, 0.1725], ["Ga", "4j", 0.5, 0, 0.3448], ["Al", "2c", 0.5, 0.5, 0]]}}, "notes_on_the_results": {"notes": ["The relaxed crystal is itself among the listed phases, one from Alexandria.", "No moments survive from a start with parallel spins."]}, "run_times": {"relaxation_and_ground_state": ["The learned potential PET-MAD, first guess at the structure, which DFT may not use (12 atoms): 14 s on 4 vCPUs (AMD EPYC).", "r²SCAN single point, 4 runs (12 atoms): from 9 s (144 k-points, light settings) to 18 s (400 k-points) on 4 vCPUs (AMD EPYC), summing to 56 s.", "r²SCAN relaxation, 2 runs (12 atoms): 12 s (189 k-points, 6 steps) and 13 s (400 k-points, 5 steps) on 16 vCPUs (AMD EPYC).", "r²SCAN single point with band energies (12 atoms, 189 k-points, bands at 193 k-points): 12 s on 16 vCPUs (AMD EPYC).", "Together these used 15 vCPU-minutes."]}}